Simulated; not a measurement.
{"formula": "CrAl", "space_group": "P4/nmm", "property": "plasma frequency and Fermi velocity", "method": {"name": "r²SCAN", "program": "The DFT code and BoltzTraP2 26.3.1", "known_error": "In our tests on 28 metals, its plasma frequencies missed the measured ones by 13% in the median and were mostly too high, most of all in the magnets Fe and FeSn, at 1.7 and 2.6 times the measured."}, "notes": ["BoltzTraP2 interpolated the bands from 324 irreducible k-points. The sums over the Fermi surface are at 300 K, without spin–orbit coupling. The plasma frequency is Drude's, unscreened. All electrons are taken to have one mean free path λ, which isn't calculated. Correlations that make electrons heavier are left out.", "These are the figures of the magnetic order that is given, and can change much with that order.", "The remaining notes are on the crystal's structure and ground state.", "r²SCAN puts the magnetic metals Cr, Fe and Co too low in energy beside many of their compounds, so one that has been made can seem unstable, most of all where that element is among its competing phases.", "r²SCAN can give a metal moments that are too large, or that the real one lacks, and can choose the wrong order."], "structure": {"origin_choice": 2, "cell": {"a": 3.034, "c": 5.914}, "sites": [["Cr", "2c", 0.25, 0.25, 0.1121], ["Al", "2c", 0.25, 0.25, 0.6392]], "relaxed_in": "r²SCAN", "starting_structure": "a calculated one from the Alexandria database"}, "values": {"plasma_frequency_eV": 3.03, "rms_fermi_velocity_1e5_m_per_s": 3.62, "resistivity_times_mean_free_path_1e-16_ohm_m2": 19.9, "lowest_plasma_frequency_eV": 2.77, "highest_plasma_frequency_eV": 3.15, "resistivity_times_mean_free_path_along_best_axis_1e-16_ohm_m2": 17.0, "resistivity_times_mean_free_path_along_worst_axis_1e-16_ohm_m2": 30.4}, "ground_state": {"method": "r²SCAN", "program": "dft", "energy_above_hull_meV_per_atom": 138, "magnetic_order": "antiferromagnetic"}, "notes_on_the_results": {"notes": ["The plasma frequency is 3.15 eV in the ab plane and 2.77 along c, with a root mean square of 3.03. On their own k-mesh, these sums have 0.36 states per eV and atom at the Fermi level.", "The resistivity times λ is 17.0 × 10⁻¹⁶ Ω m² in the ab plane and 30.4 along c, with a harmonic mean of 19.9.", "The remaining notes are on the crystal's structure and ground state.", "The crystal lies 138 meV per atom above another structure of this formula, one built by analogy with a form of MnAl, in space group Pm-3m."]}, "run_times": {"this_property": ["r²SCAN single point with band energies, 3 runs (4 atoms, 3,872 k-points, spin-polarised): from 9 s (bands at 135 k-points) to 15 s (bands at 324 k-points) on 16 vCPUs (AMD EPYC), summing to 34 s.", "BoltzTraP2, band interpolation and Boltzmann transport, 2 runs (4 atoms, 4 bands): 4 s (135 irreducible k-points) and 4 s (324 irreducible k-points) on 4 vCPUs (Intel Xeon).", "Together these used 9.6 vCPU-minutes."]}}